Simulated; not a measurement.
{"formula": "BaGaON", "space_group": "Pca2_1", "property": "Pockels effect", "method": {"name": "r²SCAN perturbation theory for χ⁽²⁾, the Raman tensors, the Born charges and the vibrations at Γ, in a clamped cell at 0 K and at low optical frequency", "program": "The DFT code, with our own scripts for combining those by Veithen, Gonze and Ghosez's formula", "known_error": "In our tests on ten bulk crystals with gaps over 1.5 eV in r²SCAN, a main entry was typically 16% from the measured one and 0.6 to 1.3 times it, but three or four times off against films of AlN and GaN, and other entries were rougher."}, "notes": ["r is in Voigt's notation, with x, y and z along a, b and c. Symmetry gives the entries that aren't listed, and all change sign in the inverted crystal.", "Each largest value is over all polarisations of the light and directions of the field. The field's sense, which isn't given, is the one that makes r positive, and its parts' signs follow that.", "A field E changes the refractive index n by −n³rE/2.", "The remaining notes are on the crystal's structure and ground state.", "The gap in r²SCAN is typically 20 to 30% too narrow, by our tests."], "structure": {"cell": {"a": 6.046, "b": 7.736, "c": 5.535}, "sites": [["Ba", "4a", 0.0428, 0.1783, 0], ["Ga", "4a", 0.0909, 0.5874, 0.0031], ["O", "4a", 0.0372, 0.8357, 0.0093], ["N", "4a", 0.1438, 0.5227, 0.6744]], "relaxed_in": "r²SCAN", "starting_structure": "a calculated one from the Open Quantum Materials Database"}, "values": {"largest_r_pm_per_V": 2.76, "largest_n3r_pm_per_V": 28.1, "largest_n3r_over_the_permittivity_along_the_field_pm_per_V": 1.56, "of_the_largest_r": {"light_polarised": "along c", "field": "along c", "electrons_part_pm_per_V": 1.43, "ions_part_pm_per_V": 1.33, "clamped_permittivity_along_the_field": 18.0, "vibrations_that_give_most": [{"frequency_cm-1": 218, "part_pm_per_V": 0.83, "kinetic_energy": "58% on O and 38% on Ga"}, {"frequency_cm-1": 101, "part_pm_per_V": 0.69, "kinetic_energy": "44% on Ba and 43% on Ga"}, {"frequency_cm-1": 307, "part_pm_per_V": 0.55, "kinetic_energy": "51% on N, 24% on O and 21% on Ga"}]}, "of_the_largest_n3r": {"light_polarised": "at θ = 18° from z and φ = 90° from x", "field": "at θ = 27° from z and φ = −90° from x", "refractive_index": 2.167, "r_pm_per_V": 2.76, "electrons_part_pm_per_V": 1.25, "ions_part_pm_per_V": 1.52, "vibrations_that_give_most": [{"frequency_cm-1": 218, "part_pm_per_V": 0.73, "kinetic_energy": "58% on O and 38% on Ga"}, {"frequency_cm-1": 101, "part_pm_per_V": 0.54, "kinetic_energy": "44% on Ba and 43% on Ga"}]}, "r_pm_per_V": {"r33": 2.76, "r42": -2.18, "r13": -1.03, "r23": -0.53, "r51": -0.47}, "electrons_parts_pm_per_V": {"r33": 1.43, "r42": -0.49, "r13": -0.52, "r23": -0.48, "r51": -0.5}, "ions_parts_pm_per_V": {"r33": 1.33, "r42": -1.68, "r13": -0.51, "r23": -0.05, "r51": 0.03}, "refractive_indices_for_light_polarised": {"along a": 2.129, "along b": 2.197, "along c": 2.164}}, "ground_state": {"method": "r²SCAN", "program": "dft", "energy_above_hull_meV_per_atom": 68, "magnetic_order": "none"}, "notes_on_the_results": {"notes": ["The electrons' response keeps r²SCAN's own gap, which is about 2.3 eV on its k-mesh, though a mesh can miss the band edges. The cell is clamped, as above its acoustic resonances, so the part that a piezoelectric strain adds is left out.", "The ratio of n³r to the clamped permittivity along the field is largest for about the same light and field as n³r. That permittivity is 18.0."]}, "run_times": {"this_property": ["r²SCAN DFPT Raman tensors and χ⁽²⁾ with their ground state (16 atoms, 48 k-points, 210-point k-mesh for the density and further k-points of its own for the field's response): 2.5 min on 16 vCPUs (Intel Xeon).", "r²SCAN DFPT Γ-point phonons, permittivity and Born charges with their ground state (16 atoms, 72 k-points, further k-points of its own for the field's response): 2.2 min on 16 vCPUs (Intel Xeon).", "Together these used 76 vCPU-minutes."]}}